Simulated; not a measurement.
{"film": "amorphous In–Zn oxide (In:Zn = 2:1)", "defect": "one added H", "method": "Plane-wave PAW DFT in VASP 6.6.1, with the potentials In_d, Ga_d_GW, Zn, O and H, at 450 eV, in a periodic amorphous cell of about 72 metal atoms, made self-consistent at the one k-point (¼, ¼, ¼). Each run begins with a rough one in PBEsol, which in a charged cell gives a BRMIX warning, as it starts from neutral atoms. Every run is a single point at a structure that r²SCAN relaxed in our DFT code, in a cell that a learned potential had quenched. A defect's structure is a minimum from a search about one site. It needn't be the lowest there, nor its charge the stable one. The cell has one defect for about 100 O, and a uniform background cancels any charge. Its O are matched to the perfect film's by the least movement, which also names any vacant site, and a distance from the defect is from the nearest of that site and its H. The O K edge is the absorption of X-rays by one O's 1s electron, in the dipole approximation, as the mean of three polarisations. The cell is made self-consistent, without spin, with a whole 1s electron or half of one taken from that O and from the cell, in the meta-GGA r²SCAN or LAK. With that density held, the empty levels are found at four special k-points. A line's energy is its level, plus the cost in total energy of the whole hole in the same functional, plus one constant for each method, which puts crystalline ZnO's highest peak at 537.6 eV, the median of seven published spectra, which span 1.1 eV. Lines are Gaussians, 1 eV wide at half height, and there are no vibrations or excitations of a second electron. Everything is for 528 to 548 eV. The edge is where the cross-section first reaches 0.25 Mb, the mean energy is weighted by it, and a peak is a maximum that stands out by 3% of the highest. An initial-state shift is the depth of r²SCAN's 1s level with no hole, less the mean in the perfect cell. For that, the levels of the half of the atoms that lie furthest from the defect are aligned with the perfect cell's. The O is the hydroxyl's, or at a vacancy the one within 4 Å whose level the vacancy changes most, up or down. It's compared with the O at the same site of the perfect film. A film's spectrum would be the mean over all its O. The initial-state shifts aren't corrected for the charged defect's periodic images or background. In, Ga and Zn count as bonded to O within 2.65, 2.35 and 2.5 Å, and to H within 2.45, 2.2 and 2.25, and H to O within 1.3.", "film's_making": "The film is modelled by 8 cubic, periodic and stoichiometric cells of 168 atoms, with no surface and no hydrogen of their own. A learned potential cooled each from a melt, at 30 K/ps from 1,900 to 700 K, at no pressure. Most compositions were cooled more slowly, but those like this one then tend to crystallise. r²SCAN relaxed the cells to zero pressure, though a cube keeps a shear stress of about 1 GPa, and aged them: it put a vacancy (neutral, and +2) or a proton at each O, or a hydride beside each metal atom, relaxed, undid that and relaxed again, and kept any form that was over 0.04 eV lower with no O–O or metal–metal bond. A wider search can still find lower ones. A sputtered or ALD film isn't made so, and its structure may differ.", "known_errors": "At three sites in r²SCAN with a whole hole, a 3×3×3 mesh in place of the four k-points changed the cross-section by 1% on average, and moved the edge and peaks by at most 0.1 eV, though a faint peak can come or go. No larger cell was tried, and no second code has repeated a spectrum.", "lab_check": "Six measured peaks of crystalline β-Ga₂O₃, In₂O₃ and Mg(OH)₂ were compared with our nearest ones. On the scale that we had fixed beforehand, from the highest peaks of ZnO and MgO, r²SCAN's with a whole hole were 1.0 eV off on average, or 30% of the peaks' spacing, which misses our bar of 15%. That matched different peaks of MgO, so after seeing the spectra we set the scale here on ZnO alone. On it the miss is 0.5 eV (15%) with a whole hole in either functional, which is no fresh test. Half a hole does as well on the oxides, but gives no separate first peak in the hydroxide. The heights weren't checked, and we found no measured spectrum of a film like these or of a defect.", "series": "O K edges: added H atoms in amorphous In–Zn oxide (In:Zn = 2:1)", "cell": {"name": "cell 5, site 141", "atoms_with_no_defect": "In48 Zn24 O96", "side_Å": 12.98, "film's_density_g/cm³": 6.48}, "charge": "+1", "hydrogen_is": "a hydroxyl", "atoms_within_4_Å_of_the_defect_or_described_below,_by_their_numbers_in_this_cell,_xyz_in_Å": "H 168: 0.00 0.00 0.00; O 145: -0.66 0.73 -0.06; O 141: 1.01 -1.41 0.18; Zn 67: 0.51 -1.44 -1.78; In 30: -2.22 -0.08 1.33; O 136: -0.48 0.29 2.54; O 164: -0.71 -0.10 -2.56; In 42: -0.19 2.29 1.39; In 45: 1.81 -0.23 2.00; In 44: -0.53 1.92 -1.93; O 146: 1.91 1.70 1.26; O 105: -1.98 -2.18 1.19; In 13: -0.01 -2.78 1.61; O 84: -0.72 -2.94 -1.48; O 72: -0.20 3.43 -0.45; O 159: -3.47 0.04 -0.40; Zn 54: 2.55 -2.61 -0.36; O 85: -2.40 2.63 1.27; In 5: -2.86 -0.10 -2.56; O 78: 1.14 -1.94 3.14; O 128: -2.63 2.04 -2.00; O 79: 1.32 2.71 -2.56", "about_this_form": ["This form is a minimum in r²SCAN, but not in HSE06. Relaxing it in HSE06 in our DFT code led to another structure, with a move of 0.8 Å. All values here, HSE06's included, are at r²SCAN's structure."], "O": "atom 145", "is": "a hydroxyl's O", "neighbours_(and_how_many_O_each_metal_has)": "In at 2.19 Å (6 O), In at 2.23 Å (5 O), In at 2.23 Å (5 O); H at 0.986 Å", "from_the_defect_Å": 0.99, "in_the_perfect_film": "Zn at 2.04 Å (4 O), In at 2.14 Å (6 O), In at 2.15 Å (5 O), In at 2.17 Å (5 O)", "moved_from_there_Å": 0.1, "initial-state_shift_in_r²SCAN_eV": 0.58, "of_which_the_change_from_the_perfect_film_eV": 0.97, "absorption_in_the_perfect_film": {"cross-section_in_Mb_at_every_0.5_eV_from_528_eV": {"r²SCAN, whole hole": "0.00 0.00 0.00 0.00 0.01 0.04 0.09 0.19 0.37 0.61 0.81 0.89 0.79 0.67 0.65 0.66 0.58 0.61 0.74 0.76 0.71 0.73 0.78 0.77 0.72 0.69 0.65 0.55 0.44 0.41 0.41 0.39 0.36 0.35 0.33 0.30 0.29 0.32 0.36 0.38 0.37", "r²SCAN, half a hole": "0.00 0.00 0.00 0.02 0.04 0.08 0.14 0.24 0.40 0.60 0.84 0.89 0.75 0.69 0.75 0.73 0.68 0.76 0.81 0.81 0.83 0.87 0.89 0.89 0.89 0.90 0.85 0.69 0.58 0.56 0.53 0.49 0.46 0.42 0.37 0.33 0.37 0.41 0.44 0.42 0.40", "LAK, whole hole": "0.00 0.00 0.00 0.00 0.01 0.04 0.10 0.20 0.39 0.60 0.76 0.82 0.75 0.68 0.66 0.64 0.55 0.59 0.72 0.74 0.69 0.70 0.75 0.74 0.69 0.66 0.62 0.53 0.43 0.40 0.40 0.38 0.36 0.34 0.32 0.29 0.28 0.32 0.36 0.38 0.37"}, "peaks_in_eV_(and_Mb)": {"r²SCAN, whole hole": "533.4 (0.89), 537.3 (0.77), 539.1 (0.79)", "r²SCAN, half a hole": "533.3 (0.91), 535.1 (0.76), 540.5 (0.90), 547.1 (0.44)", "LAK, whole hole": "533.4 (0.82), 537.3 (0.75), 539.2 (0.75)"}, "edge_eV": {"r²SCAN, whole hole": 531.71, "r²SCAN, half a hole": 531.53, "LAK, whole hole": 531.66}, "mean_energy_eV": {"r²SCAN, whole hole": 538.64, "r²SCAN, half a hole": 538.85, "LAK, whole hole": 538.65}}, "absorption_with_the_defect": {"cross-section_in_Mb_at_every_0.5_eV_from_528_eV": {"r²SCAN, whole hole": "0.00 0.00 0.00 0.00 0.00 0.00 0.00 0.01 0.03 0.07 0.14 0.27 0.48 0.69 0.78 0.68 0.62 0.80 1.09 1.00 0.88 1.00 1.11 1.15 1.04 0.87 0.76 0.68 0.64 0.57 0.47 0.40 0.34 0.31 0.32 0.34 0.36 0.39 0.42 0.40 0.36", "r²SCAN, half a hole": "0.00 0.00 0.00 0.00 0.00 0.00 0.01 0.02 0.05 0.10 0.16 0.28 0.45 0.65 0.68 0.55 0.49 0.59 0.74 0.78 0.80 0.88 1.01 1.14 1.28 1.28 1.17 1.06 1.00 0.89 0.72 0.55 0.45 0.42 0.43 0.43 0.44 0.48 0.48 0.45 0.44", "LAK, whole hole": "0.00 0.00 0.00 0.00 0.00 0.00 0.00 0.01 0.02 0.06 0.13 0.25 0.43 0.62 0.74 0.71 0.67 0.81 1.08 1.03 0.86 0.95 1.06 1.09 1.02 0.85 0.74 0.66 0.62 0.58 0.50 0.42 0.36 0.32 0.32 0.34 0.36 0.38 0.41 0.40 0.36"}, "peaks_in_eV_(and_Mb)": {"r²SCAN, whole hole": "535.0 (0.78), 537.1 (1.11), 539.4 (1.15), 547.1 (0.42)", "r²SCAN, half a hole": "534.8 (0.70), 540.2 (1.30), 546.7 (0.49)", "LAK, whole hole": "535.1 (0.75), 537.2 (1.11), 539.4 (1.09), 547.2 (0.41)"}, "edge_eV": {"r²SCAN, whole hole": 533.43, "r²SCAN, half a hole": 533.38, "LAK, whole hole": 533.51}, "mean_energy_eV": {"r²SCAN, whole hole": 539.64, "r²SCAN, half a hole": 540.24, "LAK, whole hole": 539.69}}, "change_from_the_perfect_film_eV": {"edge": {"r²SCAN, whole hole": 1.72, "r²SCAN, half a hole": 1.85, "LAK, whole hole": 1.85}, "mean energy": {"r²SCAN, whole hole": 1.0, "r²SCAN, half a hole": 1.39, "LAK, whole hole": 1.04}}, "run_times": ["r²SCAN ground state, with core levels and field gradients, in VASP, 2 runs (168 to 169 atoms): 722 to 785 s each on 16 vCPUs (AMD EPYC).", "r²SCAN single point with a core hole, and its absorption at that density, in VASP, 2 runs (168 to 169 atoms): 2,454 to 2,889 s each on 16 vCPUs (AMD EPYC).", "r²SCAN single point with half a core hole, and its absorption at that density, in VASP, 2 runs (168 to 169 atoms): 1,415 to 2,992 s each on 16 vCPUs (AMD EPYC).", "LAK single point with a core hole, and its absorption at that density, in VASP, 2 runs (168 to 169 atoms): 2,125 to 2,492 s each on 16 vCPUs (AMD EPYC).", "LAK ground state, with core levels and field gradients, in VASP, 2 runs (168 to 169 atoms): 674 to 869 s each on 16 vCPUs (AMD EPYC)."]}